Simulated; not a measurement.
{"formula": "NH4Au(SCN)2", "space_group": "C2/c", "property": "effective masses", "method": {"name": "r²SCAN+rVV10 without spin–orbit coupling or phonons, as the bare bands' conductivity masses, averaged over each edge's carriers at 300 K", "program": "The DFT code and BoltzTraP2 26.3.1", "known_error": "We have no test on crystals of molecules, whose masses depend strongly on the functional, and whose real carriers often hop as small polarons."}, "notes": ["A carrier's mass is the harmonic mean over directions.", "The distance to the next band is the least at one k-point, among the states within 0.1 eV of the edge.", "Spin–orbit coupling on its heavy atoms can change the masses markedly.", "Coordinates of k are in the reciprocal axes of the conventional cell.", "The remaining notes are on the crystal's structure and ground state.", "In a crystal of molecules, the gap in r²SCAN+rVV10 was typically 35 to 45% narrower than by G₀W₀ in our tests.", "With spin–orbit coupling a gap in r²SCAN+rVV10 is usually too narrow, so it needn't be nearer the real one than the gap without."], "caution": "Some of these results are doubtful; see the notes after them.", "values": {"electron_mass_mₑ": 1.1, "electron_masses_by_direction_mₑ": {"along c": 0.41, "along b": 3.4, "normal to the bc plane": 17}, "electron_density_of_states_mass_mₑ": 3.1, "effective_density_of_conduction_states_at_300_K_per_cm3": 1.4e+20, "conduction_bottom_at": "near k = (0, 0.47, 0)", "distance_to_the_next_conduction_band_eV": 0.08, "hole_mass_mₑ": 0.64, "hole_masses_by_direction_mₑ": {"along b": 0.25, "at 15° from [10−1]": 2.2, "at 4° from [101]": 4.2}, "hole_density_of_states_mass_mₑ": 1.2, "effective_density_of_valence_states_at_300_K_per_cm3": 3.2e+19, "valence_top_at": "zone-boundary point k = (1, 0, 0)", "distance_to_the_next_valence_band_eV": 0.0}, "structure": {"cell": {"a": 12.832, "b": 6.212, "c": 17.639, "beta": 110.49}, "sites": [["Au", "4e", 0, 0.1783, 0.25], ["Au", "4e", 0, 0.6768, 0.25], ["C", "8f", 0.0128, 0.0479, 0.9123], ["C", "8f", 0.2317, 0.4511, 0.8636], ["N", "8f", 0.0135, 0.2246, 0.9355], ["N", "8f", 0.1712, 0.496, 0.5538], ["N", "8f", 0.235, 0.0395, 0.5741], ["H", "8f", 0.1204, 0.3733, 0.5594], ["H", "8f", 0.1213, 0.3799, 0.022], ["H", "8f", 0.2206, 0.4535, 0.1102], ["H", "8f", 0.2187, 0.4444, 0.5209], ["S", "8f", 0.0121, 0.2049, 0.3835], ["S", "8f", 0.1899, 0.3128, 0.7775]], "relaxed_in": "r²SCAN+rVV10", "starting_structure": "a measured one from the Crystallography Open Database"}, "ground_state": {"method": "r²SCAN+rVV10", "program": "dft", "energy_above_hull_meV_per_atom": 158, "magnetic_order": "none"}, "notes_on_the_results": {"notes": ["HSE06 puts the conduction bottom at zone-boundary point k = (1, 0, 0), so the electrons' masses may differ from these."]}, "run_times": {"this_property": ["r²SCAN+rVV10 single point with band energies, 7 runs (48 atoms, 15 k-points): from 11 s (bands at 1 k-point) to 2.4 min (bands at 267 k-points) on 16 vCPUs (Intel Xeon), summing to 8.9 min.", "BoltzTraP2, band interpolation and Boltzmann transport (48 atoms, 6 bands, 491 irreducible k-points): 22 s on 4 vCPUs (AMD EPYC).", "Together these used 2.4 vCPU-hours."]}}